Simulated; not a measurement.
{"material": "amorphous SiO₂/largely crystalline HfO₂ with an oxide layer of 50% Mg and 50% V, at 3.6×10¹⁴ cations/cm²", "family": "thinner and thicker dipole layers between amorphous silica and largely crystalline hafnia", "design": {"dopant": "V", "codopant": "Mg", "share": 50, "cations": 4}, "added_cations_1e14_per_cm2": {"Mg": 1.81, "V": 1.81}, "method": "Learned potentials made this structure. NEP89 quenched the two films, and PET-MAD relaxed them, and then, with every mass set to 25 u, melted the middle of the stack at 5000 K, held it at 3200 K for 4.5 ps, cooled it to 1400 K in 9 ps and then to 100 K, and relaxed it. r²SCAN at 500 eV (PAW, Γ point, dipole correction) then relaxed it for up to 12 steps, towards 0.12 eV/Å. Atoms tagged 0 stayed where the potentials put them, and those tagged 2 moved as one body. The undoped stacks' and crystalline oxides' values were calculated beforehand in the DFT code, with the same PAW files. A threshold shift is the vacuum step of a blank, which is the same stack with a layer of HfO₂, less this stack's. The blank's layer has as many cations as this one. What HSE06 adds to the blank is taken from a blank with eight. No cell was tested for whether bonds still join the silica to the hafnia.", "check_against_measurements": "At this dose the method failed its check. With La, Al and Y, mean shifts from the blank were 0.165 V off, where predicting no shift gives 0.166, though the three came out in the measured order. From the stack with no layer, which wasn't the check's zero, they were 0.05 V off. The measured values were interpolated or scaled from other doses, and the other elements and quantities are unchecked at this one. Measured with Mg alone, in other stacks: −0.2 V (Ritzenthaler et al., ICICDT 2015) and −0.5 V (Sato et al., VLSI Symposium 2008), both at unknown doses. No measured shift was compared for V.", "limits": "There is no silicon channel, gate metal or fixed charge, and the layer was put at the interface by hand. The potentials have no explicit long-range electrostatics. PET-MAD's energies favour large dipoles more than r²SCAN's do, so it probably exaggerates differences between layers. The slab's free faces can set its gap. The melt's height is fixed by an assumed volume for each oxide, which the added thickness mostly repeats.", "note": "This is one small glass. Its step scatters from glass to glass by 0.6 to 1.2 V, depending on the layer, so only the mean of many is a prediction. A state's shares are as the DFT code divides it among the atoms, and another division would give other shares.", "zero_of_the_shifts": "The blank only adds HfO₂ to HfO₂, which should shift nothing, yet its vacuum step lies 0.21 ± 0.05 V from that of the stack with no layer, for an unknown cause. So the zero of these shifts is unsure by about that much, and those from the blank were mostly more negative than the measured ones. This layer's mean shift is negative from the blank and positive from the stack with no layer, so the calculation doesn't show which way it moves a threshold.", "threshold_shift_of_all_cells_V": {"mean": -0.188, "standard_error": 0.069, "cells": 125, "mean_from_the_stack_with_no_layer": 0.022}, "r2SCAN": {"vacuum_step_hafnia_less_silica_eV": -1.629, "slab_gap_eV": 1.919, "highest_filled_state_shares": {"O": 0.94, "Si": 0.05, "Hf": 0.0, "V": 0.0, "Mg": 0.01}, "lowest_empty_state_shares": {"O": 0.28, "Si": 0.0, "Hf": 0.03, "V": 0.68, "Mg": 0.0}, "threshold_shift_V": 0.965, "largest_force_left_eV_per_angstrom": 0.099, "dopants": {"Mg": {"effective_coordination_number": 4.62, "oxygen_bond_angstrom": 2.012, "share_of_its_oxygens_on_Si": 0.4, "share_of_its_oxygens_on_Hf": 0.8}, "V": {"effective_coordination_number": 3.91, "oxygen_bond_angstrom": 1.7, "share_of_its_oxygens_on_Si": 0.25, "share_of_its_oxygens_on_Hf": 0.75}}, "Si_O_Si_bridges": 43, "oxygens_on_one_Si": 9, "O_O_bonds": 0}, "structure_from_the_learned_potentials": {"cell_angstrom": [10.5, 10.5, 27.0], "elements": "O Si Si O Si Si O O O O O O O O Si Si O Si O O Si O Si O O O O O O O O O Si Si Si Si O Si O O O O O O O O O Si Si Si O O Si O Si Si Si O O Si O Si O O O O O O O O Si O O O O Hf O Hf Hf O O Hf O O Hf O O O O O O O O O Hf O O O O Hf Hf O Hf Hf Hf O O Hf O Hf O O Hf Hf Hf O Hf O Hf Hf O Hf O O O O O O O O O O O O Hf O O Hf O O Hf Hf O O V O O O O O Mg O Mg O V", "tags": "00111101010010011110101010000111100000111001111110000100010111100000100121211221211121122222111212121221122221222221121211111112212111122221121211111111111", "positions_angstrom": [[3.792, 8.636, 7.491], [7.759, 6.128, 5.758], [9.087, 2.061, 9.322], [6.928, 9.856, 11.534], [0.594, 8.347, 8.858], [2.135, 9.219, 10.466], [2.529, 9.743, 5.562], [3.932, 4.879, 9.64], [0.84, 8.974, 7.365], [9.868, 7.348, 8.752], [9.82, 1.981, 7.893], [0.315, 0.647, 5.873], [2.071, 7.85, 9.53], [5.934, 2.507, 5.467], [5.158, 8.145, 8.232], [8.073, 0.495, 11.584], [6.543, 4.534, 11.629], [3.149, 1.152, 8.91], [5.445, 2.405, 10.195], [5.305, 6.587, 7.85], [2.625, 9.87, 13.388], [7.894, 6.068, 7.369], [3.004, 3.832, 10.518], [7.062, 10.428, 5.422], [7.52, 2.842, 9.4], [6.581, 5.103, 5.31], [7.075, 1.338, 7.62], [5.059, 8.904, 5.184], [7.426, 7.683, 5.349], [5.318, 8.456, 9.815], [5.578, 7.652, 12.334], [8.683, 0.666, 10.06], [6.716, 3.098, 11.0], [0.003, 4.905, 5.897], [1.467, 10.311, 6.646], [2.9, 5.617, 5.691], [6.392, 8.9, 7.49], [5.436, 4.038, 5.775], [3.742, 3.39, 11.919], [7.655, 7.429, 10.735], [10.072, 2.885, 10.225], [0.161, 3.307, 5.744], [8.515, 2.015, 5.571], [4.809, 2.696, 14.403], [9.222, 0.356, 12.727], [3.5, 0.716, 12.989], [2.712, 2.535, 9.601], [0.026, 1.064, 13.431], [6.032, 1.992, 8.716], [7.073, 1.446, 6.001], [10.377, 5.223, 7.496], [4.625, 1.343, 8.199], [3.629, 8.592, 5.855], [8.801, 5.089, 9.641], [6.535, 8.962, 5.85], [9.963, 1.967, 6.273], [4.356, 5.309, 8.115], [3.361, 9.157, 14.637], [9.2, 5.596, 5.176], [0.229, 3.524, 11.535], [3.118, 10.422, 9.958], [6.432, 8.332, 11.07], [0.568, 9.569, 10.017], [1.372, 5.433, 5.223], [4.016, 4.548, 5.104], [2.956, 5.472, 7.316], [5.168, 4.098, 7.39], [2.117, 0.875, 7.72], [1.135, 10.402, 13.728], [3.246, 7.139, 5.283], [9.157, 5.873, 8.348], [7.379, 1.958, 11.916], [4.248, 7.528, 21.896], [3.799, 9.365, 17.771], [0.75, 10.342, 21.851], [5.896, 5.466, 17.858], [2.542, 6.886, 15.846], [0.75, 3.722, 20.361], [4.25, 8.974, 20.374], [7.863, 3.434, 14.624], [6.002, 5.137, 19.88], [0.928, 2.704, 16.281], [7.747, 4.002, 18.195], [2.568, 4.356, 16.191], [4.249, 3.721, 20.364], [8.219, 1.162, 17.272], [5.936, 4.315, 16.261], [6.001, 10.387, 19.89], [0.749, 5.087, 21.836], [7.747, 10.341, 21.851], [7.752, 5.088, 21.836], [2.5, 5.136, 19.88], [8.92, 6.272, 15.856], [5.884, 6.976, 15.286], [2.252, 0.091, 17.911], [7.747, 2.284, 21.892], [9.191, 9.116, 16.048], [7.747, 7.528, 21.895], [0.629, 2.178, 12.385], [5.998, 6.383, 21.466], [7.577, 2.867, 16.49], [4.247, 2.282, 21.894], [0.75, 8.975, 20.377], [9.147, 4.873, 14.336], [7.68, 7.947, 16.402], [2.5, 2.607, 20.079], [9.5, 7.861, 20.085], [7.749, 8.974, 20.375], [9.498, 10.387, 19.895], [4.374, 2.956, 16.446], [5.998, 7.86, 20.083], [2.498, 10.388, 19.892], [9.498, 6.382, 21.466], [9.498, 1.14, 21.475], [2.499, 6.383, 21.466], [0.811, 9.26, 18.258], [9.471, 5.411, 17.687], [0.749, 2.284, 21.891], [9.509, 10.201, 17.644], [5.998, 1.136, 21.473], [2.495, 8.977, 12.026], [5.856, 6.11, 13.436], [7.591, 6.566, 17.917], [4.276, 6.653, 17.67], [7.824, 6.059, 13.398], [3.78, 5.542, 13.784], [6.062, 9.225, 16.373], [9.498, 2.608, 20.081], [4.253, 10.34, 21.848], [5.8, 1.771, 16.961], [4.25, 5.087, 21.837], [4.234, 4.018, 18.251], [0.633, 6.484, 17.855], [0.5, 1.161, 17.453], [2.343, 5.586, 17.865], [9.5, 5.136, 19.879], [5.997, 2.608, 20.08], [7.748, 3.723, 20.362], [2.5, 7.862, 20.084], [2.832, 1.686, 16.787], [4.35, 8.227, 16.138], [2.499, 1.138, 21.474], [7.833, 9.144, 18.264], [0.749, 7.528, 21.895], [2.414, 5.555, 14.811], [9.7, 3.884, 16.324], [1.559, 4.353, 11.051], [0.839, 5.326, 14.29], [2.231, 2.778, 14.359], [9.69, 4.469, 12.335], [8.268, 5.728, 11.338], [10.301, 1.807, 14.847], [6.43, 0.097, 17.78], [0.941, 3.928, 18.182], [3.515, 2.413, 13.373]]}, "structure_after_r2SCAN": {"cell_angstrom": [10.5, 10.5, 27.0], "elements": "O Si Si O Si Si O O O O O O O O Si Si O Si O O Si O Si O O O O O O O O O Si Si Si Si O Si O O O O O O O O O Si Si Si O O Si O Si Si Si O O Si O Si O O O O O O O O Si O O O O Hf O Hf Hf O O Hf O O Hf O O O O O O O O O Hf O O O O Hf Hf O Hf Hf Hf O O Hf O Hf O O Hf Hf Hf O Hf O Hf Hf O Hf O O O O O O O O O O O O Hf O O Hf O O Hf Hf O O V O O O O O Mg O Mg O V", "tags": "00111101010010011110101010000111100000111001111110000100010111100000100121211221211121122222111212121221122221222221121211111112212111122221121211111111111", "positions_angstrom": [[3.792, 8.636, 7.491], [7.759, 6.128, 5.758], [9.058, 2.043, 9.295], [6.945, 9.856, 11.557], [0.613, 8.335, 8.855], [2.159, 9.194, 10.448], [2.529, 9.743, 5.562], [3.955, 4.921, 9.63], [0.84, 8.974, 7.365], [9.891, 7.327, 8.775], [9.82, 1.981, 7.893], [0.315, 0.647, 5.873], [2.093, 7.834, 9.506], [5.934, 2.507, 5.467], [5.158, 8.145, 8.232], [8.069, 0.518, 11.554], [6.608, 4.578, 11.644], [3.153, 1.146, 8.897], [5.438, 2.506, 10.167], [5.305, 6.587, 7.85], [2.676, 9.971, 13.266], [7.894, 6.068, 7.369], [2.983, 3.871, 10.411], [7.062, 10.428, 5.422], [7.524, 2.849, 9.384], [6.581, 5.103, 5.31], [7.075, 1.338, 7.62], [5.059, 8.904, 5.184], [7.426, 7.683, 5.349], [5.276, 8.494, 9.812], [5.679, 7.613, 12.296], [8.638, 0.647, 10.014], [6.739, 3.146, 10.972], [0.003, 4.905, 5.897], [1.467, 10.311, 6.646], [2.9, 5.617, 5.691], [6.392, 8.9, 7.49], [5.436, 4.038, 5.775], [3.696, 3.478, 11.819], [7.646, 7.499, 10.527], [10.054, 2.83, 10.208], [0.161, 3.307, 5.744], [8.515, 2.015, 5.571], [4.993, 2.709, 14.082], [9.254, 0.447, 12.665], [3.581, 0.738, 12.719], [2.714, 2.546, 9.546], [0.054, 1.17, 13.357], [6.024, 2.013, 8.706], [7.073, 1.446, 6.001], [10.377, 5.223, 7.496], [4.625, 1.343, 8.199], [3.629, 8.592, 5.855], [8.787, 5.042, 9.601], [6.535, 8.962, 5.85], [9.963, 1.967, 6.273], [4.356, 5.309, 8.115], [3.408, 9.446, 14.61], [9.2, 5.596, 5.176], [0.244, 3.608, 11.406], [3.114, 10.423, 9.951], [6.44, 8.358, 11.014], [0.585, 9.539, 10.027], [1.372, 5.433, 5.223], [4.016, 4.548, 5.104], [2.956, 5.472, 7.316], [5.168, 4.098, 7.39], [2.117, 0.875, 7.72], [1.192, 10.521, 13.555], [3.246, 7.139, 5.283], [9.157, 5.873, 8.348], [7.362, 1.975, 11.874], [4.462, 7.768, 21.49], [4.155, 9.558, 17.577], [0.964, 10.582, 21.446], [6.131, 5.709, 17.399], [2.784, 7.092, 15.507], [0.964, 3.962, 19.956], [4.464, 9.214, 19.968], [8.08, 3.716, 14.27], [6.216, 5.377, 19.474], [1.119, 2.891, 16.072], [7.922, 4.248, 17.768], [2.738, 4.556, 15.829], [4.463, 3.961, 19.958], [8.416, 1.419, 16.986], [6.11, 4.512, 15.795], [6.216, 10.627, 19.484], [0.963, 5.328, 21.43], [7.962, 10.582, 21.445], [7.966, 5.329, 21.431], [2.714, 5.376, 19.475], [9.209, 6.582, 15.55], [6.094, 7.056, 15.224], [2.5, 0.209, 17.506], [7.961, 2.524, 21.486], [9.405, 9.412, 15.645], [7.961, 7.769, 21.489], [0.64, 2.353, 12.377], [6.213, 6.624, 21.06], [7.778, 3.073, 16.109], [4.462, 2.522, 21.489], [0.964, 9.216, 19.971], [9.4, 5.147, 14.076], [7.929, 8.215, 16.061], [2.714, 2.847, 19.673], [9.714, 8.101, 19.679], [7.964, 9.215, 19.969], [9.712, 10.628, 19.489], [4.566, 3.144, 16.093], [6.213, 8.101, 19.678], [2.713, 10.628, 19.486], [9.713, 6.622, 21.061], [9.712, 1.38, 21.07], [2.713, 6.624, 21.06], [1.019, 9.444, 17.842], [9.695, 5.676, 17.339], [0.964, 2.524, 21.485], [9.738, 10.48, 17.249], [6.213, 1.376, 21.067], [2.537, 8.933, 12.01], [6.092, 6.066, 13.363], [7.821, 6.808, 17.578], [4.466, 6.886, 17.4], [8.027, 6.328, 13.198], [4.005, 5.588, 13.535], [6.29, 9.475, 15.953], [9.713, 2.849, 19.675], [4.468, 10.58, 21.442], [6.012, 1.996, 16.604], [4.465, 5.328, 21.431], [4.469, 4.267, 17.84], [0.872, 6.712, 17.509], [0.761, 1.401, 17.308], [2.582, 5.826, 17.489], [9.714, 5.376, 19.473], [6.212, 2.848, 19.674], [7.962, 3.963, 19.956], [2.714, 8.102, 19.678], [3.068, 1.901, 16.597], [4.607, 8.427, 15.914], [2.713, 1.379, 21.068], [8.068, 9.378, 17.859], [0.964, 7.768, 21.49], [2.617, 5.757, 14.482], [9.938, 4.153, 15.965], [1.538, 4.431, 10.852], [1.069, 5.526, 13.896], [2.378, 2.728, 14.241], [9.76, 4.651, 12.12], [8.322, 5.863, 11.213], [10.355, 1.837, 14.814], [6.638, 0.327, 17.41], [1.149, 4.16, 17.823], [3.617, 2.408, 13.18]]}, "run_times": ["melt and quench of 2 cells with the learned potential PET-MAD, 64 runs (155 atoms): 1,816 to 5,618 s each on 4 vCPUs (AMD EPYC, Intel Xeon).", "r²SCAN relaxation, 128 runs (155 atoms): 90 to 798 s each on 16 vCPUs (AMD EPYC, Intel Xeon).", "HSE06 single point, 4 runs (155 atoms): 434 to 780 s each on 16 vCPUs (AMD EPYC)."]}